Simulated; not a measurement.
{"formula": "Sr4TiRuO8", "space_group": "Cmmm", "property": "band gap and magnetic moments under pressure", "method": {"name": "r²SCAN, from cells of slightly less and more volume with the shape and atoms relaxed, at 0 K", "program": "dft", "known_error": "In our tests of r²SCAN on nine mostly stiff crystals without moments, the gap's dE/d ln V was on average 1.0 eV from the measured one and its dE/dP 7 meV per GPa, though a soft crystal's error per GPa can be many times that, and those tests say nothing of a magnet's slopes."}, "notes": ["The remaining notes are on the crystal's structure and ground state.", "r²SCAN can choose the wrong magnetic order, or give one to a crystal that really has none."], "caution": "The crystal's structure or ground state is in some doubt; see the notes after the results.", "structure": {"cell": {"a": 5.558, "b": 12.453, "c": 5.553}, "sites": [["Sr", "4i", 0, 0.3568, 0], ["Sr", "4j", 0, 0.1423, 0.5], ["Ti", "2a", 0, 0, 0], ["Ru", "2c", 0.5, 0, 0.5], ["O", "4i", 0, 0.1596, 0], ["O", "4j", 0, 0.3414, 0.5], ["O", "8o", 0.2461, 0, 0.2472]], "relaxed_in": "r²SCAN", "starting_structure": "a calculated one, made by putting other elements into a structure from the Materials Project or the Crystallography Open Database and relaxing it with the learned potential PET-OMat"}, "values": {"gap_slope_with_pressure_meV_per_GPa": -18.7, "gap_slope_with_log_volume_eV": 2.57, "least_direct_gap_slope_with_log_volume_eV": 2.57, "log_moment_slope_with_log_volume": 0.16, "hydrostatic_bulk_modulus_GPa": 137}, "ground_state": {"method": "r²SCAN", "program": "dft", "energy_above_hull_meV_per_atom": 0, "band_gap_eV": 0.17, "magnetic_order": "antiferromagnetic"}, "notes_on_the_results": {"notes": ["With 1% less and more volume (steps of 0.01 in ln V), and the shape and atoms relaxed, in the same magnetic order, the pressure changes by +1.40 and −1.34 GPa, which is a bulk modulus of 137 GPa. Each 1% of volume changes a by 0.33%, b by 0.33% and c by 0.33%.", "The r²SCAN gap changes by −26 meV when squeezed and by +26 meV when stretched, so dE/d ln V is 2.57 eV and dE/dP is −18.7 meV per GPa.", "The gap stays direct, so the least direct gap has nearly the same slope.", "The integral of the spin density's size, which is 0.15 μB per atom, changes by −0.16% when squeezed and by +0.16% when stretched, so d ln m/d ln V is 0.16.", "The remaining notes are on the crystal's structure and ground state.", "Without a U, the gap in r²SCAN of a compound with moments on an open d shell can be several times too narrow.", "The ground state leaves out spin–orbit coupling, which is strong on Ru, and can change or remove the moments, and with them the order and any gap."]}, "run_times": {"this_property": ["r²SCAN relaxation in a fixed cell, 6 runs (28 atoms, 100 k-points, spin-polarised): from 21 s (1 step) to 39 s (4 steps) on 16 vCPUs (AMD EPYC), summing to 3.0 min.", "r²SCAN single point with band energies, 3 runs (28 atoms, 100 k-points, bands at 95 k-points, spin-polarised): 39 to 47 s each on 16 vCPUs (AMD EPYC), summing to 2.1 min.", "Together these used 83 vCPU-minutes."]}}